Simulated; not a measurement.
{"formula": "BiSI", "space_group": "Pnma", "property": "relaxed structure and ground state", "method": {"name": "r²SCAN", "program": "VASP 6.6.1", "in_general": "The crystal is relaxed with density functional theory in VASP, a plane-wave PAW code, using r²SCAN, a meta-GGA functional, with spin. DFT starts from a learned potential's guess (PET-MAD or PET-OMat) where that lies near the starting structure, and from the starting structure too where the guess goes far. A few collinear magnetic orders are tried wherever a moment survives, and the relaxation keeps the starting symmetry unless such an order lowers it. All this is at 0 K, for perfectly ordered crystals, without zero-point energy, spin–orbit coupling, a Hubbard U or long-range dispersion forces. VASP gives the energies, forces and stresses, and our own optimiser moves the atoms and the cell, with the stress corrected for the finite cutoff.", "caveats": ["Spin–orbit coupling, which is left out, may narrow this gap. In our tests on 266 insulators with bismuth, pooled over methods from PBE and r²SCAN to hybrids and G₀W₀, it took 0.45 eV off the gap in the median, and up to 1.7."]}, "values": {"volume_Å3_per_atom": 32.79, "density_g_per_cm3": 6.21, "formation_energy_eV_per_atom": -0.485, "cohesive_energy_eV_per_atom": 2.63, "band_gap_eV": 2.16, "least_direct_gap_eV": 2.18, "magnetic_order": "none"}, "structure": {"cell": {"a": 8.746, "b": 4.198, "c": 10.715}, "sites": [["Bi", "4c", 0.1194, 0.25, 0.1234], ["S", "4c", 0.341, 0.25, 0.4589], ["I", "4c", 0.5153, 0.25, 0.822]], "relaxed_in": "r²SCAN", "starting_structure": "a measured one from the Crystallography Open Database", "before_relaxation": {"space_group": "Pnma", "cell": {"a": 8.46, "b": 4.14, "c": 10.15}, "sites": [["Bi", "4c", 0.13, 0.25, 0.127], ["S", "4c", 0.325, 0.25, 0.46], ["I", "4c", 0.48, 0.25, 0.82]]}}, "measured": ["Measured at an unlisted temperature: a = 8.460 Å, b = 4.140 Å and c = 10.150 Å (Dönges, Zeitschrift für anorganische und allgemeine Chemie 263, 112, 1950; COD 1535800). The relaxed volume is 10.7% larger. In the measured cell, the relaxed fractional coordinates put every atom within 0.30 Å of its measured place."], "notes_on_the_results": {"notes": ["Relaxed BiSI: space group Pnma, 12 atoms in the primitive cell, 32.79 Å³ per atom, 6.21 g/cm³", "Neighbours: Bi has 3 S (1 at 2.59 and 2 at 2.76 Å) and 2 I at 3.21 Å. S has 3 Bi (1 at 2.59 and 2 at 2.76 Å). I has 2 Bi at 3.21 Å (82° apart). The shortest Bi–Bi distance is 3.97 Å.", "The strongest bonds, judged by their lengths, form chains, and the shortest contact between those is S–I at 3.69 Å.", "DFT ends in this structure both from the starting structure and from a learned potential's guess.", "Formation energy: −0.485 eV per atom, from rhombohedral Bi (space group R-3m), orthorhombic S₈ (space group Fddd) and solid I₂ (space group Cmce).", "Magnetism: no moments survive from a start with parallel spins.", "Band gap (r²SCAN): 2.16 eV, indirect, from a point near k = (0.33, 0, 0.11) to a point near k = (0.25, 0, 0.38). At their nearest, the two edges' k-points lie 0.17 Å⁻¹ apart. The least direct gap is 2.18 eV, at a point near k = (0.22, 0, 0.35). Spin–orbit coupling, which is left out, may narrow this gap. In our tests on 266 insulators with bismuth, pooled over methods from PBE and r²SCAN to hybrids and G₀W₀, it took 0.45 eV off the gap in the median, and up to 1.7. Here k is in the reciprocal axes of the conventional cell."]}, "run_times": {"this_calculation": ["VASP, r²SCAN single point, 2 runs (12 atoms, 16 k-points, spin-polarised, light settings): 3.5 to 3.8 min each on 4 vCPUs (AMD EPYC).", "The learned potential PET-OMat, finite-difference Hessian to precondition DFT's relaxation, 3 runs (12 atoms): 8 s each on 4 vCPUs (Intel Xeon), summing to 24 s.", "VASP, r²SCAN relaxation, 2 runs (12 atoms): 4.5 min (60 k-points, 3 steps) and 5.8 min (16 k-points, 5 steps) on 16 vCPUs.", "VASP, r²SCAN relaxation (12 atoms, 8 k-points, 11 steps): 21 min on 4 vCPUs (AMD EPYC).", "VASP, r²SCAN single point with band energies (12 atoms, 36 k-points, bands at 141 k-points): 4.7 min on 16 vCPUs (AMD EPYC).", "Together these used 5.9 vCPU-hours."]}}